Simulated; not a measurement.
{"formula": "HfVPd14", "space_group": "P4/mmm", "property": "magnetic ground state among collinear orders", "method": {"name": "r²SCAN", "program": "dft", "known_error": "On metals of V to Ni other than oxides and halides in our tests, it told rightly whether a magnet has a net moment or is an antiferromagnet in 82 of 96, made strong magnets' net moments 14% too large on average, and gave moments to 13 of 22 that have no magnetic order. Its competing phases and elements may have used any of our builds. Put on one zero, their energies agreed within 0.13 meV per atom in nine of ten, but about one magnetic run in fifty ended in another state."}, "notes": ["The moments are spins alone, and a site's is that within a sphere whose radius is about 0.4 of its atom's shortest bond.", "A label such as Pd1 counts that element's sites, in the structure's order.", "The values with spin–orbit coupling rest on a further run, with no atom moved and the spins started along c. All the others leave it out.", "The polarisation is averaged over about 0.1 eV.", "Moments that are too large can reverse the polarisation's sign, as they do in iron.", "In our tests r²SCAN made most magnetic metals' net moments too large, a few by over half. A weak moment can be several times too large, and even a large one may not be real."], "caution": "Some of these results are doubtful; see the notes after them.", "values": {"magnetic_order": "ferromagnetic", "kind_of_order_is_decided_in_this_method": true, "net_moment_μB_per_formula_unit": 1.45, "magnetisation_T": 0.07, "site_moments_μB": {"V": 1.62, "Pd1": -0.06, "Pd2": 0.07, "Pd3": -0.05, "Pd4": -0.04, "Pd5": -0.03}, "spin_polarisation_at_fermi_level_percent": 15, "with_spin_orbit": {"sizes_of_spin_moments_μB": {"V": 1.63}, "net_spin_moment_μB_per_formula_unit": 1.78}, "without_it_on_the_same_k_points": {"sizes_of_spin_moments_μB": {"V": 1.63}, "net_spin_moment_μB_per_formula_unit": 1.77}, "list_of_orders": [{"order": "parallel spins", "energy_meV_per_magnetic_atom": 0}, {"order": "spins opposed in none of the V–V pairs at 5.54 Å and all at 7.86 Å", "energy_meV_per_magnetic_atom": 5.5}, {"order": "spins opposed in all of the V–V pairs at 5.54 Å and all at 7.86 Å", "energy_meV_per_magnetic_atom": 10.9}, {"order": "spins opposed in half of the V–V pairs at 5.54 Å and all at 7.86 Å", "energy_meV_per_magnetic_atom": 24}]}, "structure": {"cell": {"a": 5.54, "c": 7.86}, "sites": [["Hf", "1a", 0, 0, 0], ["V", "1c", 0.5, 0.5, 0], ["Pd", "1b", 0, 0, 0.5], ["Pd", "1d", 0.5, 0.5, 0.5], ["Pd", "2e", 0, 0.5, 0.5], ["Pd", "2f", 0, 0.5, 0], ["Pd", "8r", 0.2524, 0.2524, 0.2447]], "relaxed_in": "r²SCAN", "starting_structure": "a calculated one from the Alexandria database"}, "ground_state": {"method": "r²SCAN", "program": "dft", "energy_above_hull_meV_per_atom": 29}, "notes_on_the_results": {"notes": ["By their coarse meshes of k-points, the list's energies can be several meV off.", "This is the lowest state found from eight collinear starts. The list's distances and energies, per V, are from rougher runs with fewer k-points, on the structure relaxed from parallel spins. With the full k-points, and relaxed only where that promised a gain, the best other state lies 16.6 meV per V higher. The list leaves out further states, from +29 up."]}}